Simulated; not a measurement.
{"formula": "Na2TlHgCl6", "space_group": "R3", "property": "band gap", "method": {"name": "HSE06, without phonons or spin–orbit coupling", "program": "dft", "known_error": "We have no test on such magnets, and in our tests on 44 magnetic insulators of 3d metals HSE06 missed the measured gap by 0.7 eV on average."}, "notes": ["Whether the gap is direct is judged in the zone of the magnetic cell, which is twice as large as the crystal's primitive cell and folds its bands.", "Spin–orbit coupling, which is left out, may narrow or close this gap.", "In our tests on 202 insulators with thallium, it took 0.15 eV off the gap in the median, and up to 1.0.", "HSE06 with spin–orbit coupling isn't set up here for magnets.", "The remaining notes are on the crystal's structure and ground state.", "Without a U, r²SCAN+rVV10 can turn an insulating oxide or halide with moments into a metal.", "r²SCAN+rVV10 can give a metal moments that are too large, or that the real one lacks, and can choose the wrong order."], "caution": "The crystal's structure or ground state is in some doubt; see the notes after the results.", "values": {"band_gap_eV": 0.27, "gap_type": "indirect", "least_direct_gap_eV": 0.77, "band_gap_with_spin_orbit_eV": null, "sizes_of_the_largest_moments_within_atomic_spheres_μB": {"Tl": 0.26}}, "structure": {"cell": {"a": 6.914, "c": 18.818}, "sites": [["Na", "3a", 0, 0, 0], ["Na", "3a", 0, 0, 0.4971], ["Tl", "3a", 0, 0, 0.1972], ["Hg", "3a", 0, 0, 0.6956], ["Cl", "9b", 0.0283, 0.3441, 0.7638], ["Cl", "9b", 0.0359, 0.6717, 0.2679]], "relaxed_in": "r²SCAN+rVV10", "starting_structure": "a calculated one from the Alexandria database"}, "ground_state": {"method": "r²SCAN+rVV10", "program": "dft", "energy_above_hull_meV_per_atom": 75, "band_gap_eV": 0.0, "band_gap_with_spin_orbit_eV": 0.0, "magnetic_order": "antiferromagnetic", "kind_of_order_is_decided_in_this_method": false}, "notes_on_the_results": {"notes": ["The remaining notes are on the crystal's structure and ground state.", "The magnetic order is undecided, since the lowest states are too close to rank with confidence.", "By the formula's charges, its Tl has a partly filled s shell, so in the real crystal those ions may split into two valences, and have no moments. In our tests the lowest forms of BaBiO₃, SrBiO₃ and BiO₂ had two Bi sites and no moments."]}, "run_times": {"this_property": ["HSE06 single point with band energies, 2 runs (20 atoms, 24 k-points, spin-polarised): 89 s (bands at 6 k-points) and 93 s (bands at 7 k-points) on 32 vCPUs (Intel Xeon)."]}}